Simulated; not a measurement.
{"formula": "YScO2(O2)", "space_group": "Cm", "property": "spontaneous polarisation and its reversal", "method": {"name": "r²SCAN, by the Berry phase along a path from a relaxed non-polar structure, at 0 K", "program": "The DFT code, with our own scripts for that structure, the path, the branch and the barrier", "known_error": "In our tests on 22 ferroelectric phases, the polarisation at 0 K was typically 28% from the one measured at finite temperature and usually too high, by half or more in all five with barriers under 5 meV per atom. At worst it was 6.6 times the measured one in SrBi₂Ta₂O₉ and 3.5 times in Sn₂P₂S₆, or 1.9 and 2.3 times other published values, which we took up only after seeing those misses. No measurement tests the barrier or the field."}, "notes": ["The polarisation by this route is the change from the reference, a non-polar structure halfway to the reversed crystal, on the one branch that the Berry phase follows over 10 points of a path from there to the crystal, which are interpolated and not relaxed. It is the charge that this route carries, and one that moves other atoms, or turns whole molecules, can give another size or the opposite sign.", "The components add as vectors along the cell's oblique axes, and so aren't projections.", "The reference was relaxed with its symmetry held, and is given with its own axes, origin and order of sites.", "The shifts of the crystal's sites run from the reference to the crystal, and are measured from the mean of the O atoms.", "Of two far references that were found, DFT was given only the one that a learned potential, PET-OMat, chose after relaxing each itself. No value here is the potential's.", "The remaining notes are on the crystal's structure and ground state.", "The gap in r²SCAN is typically 20 to 30% too narrow, by our tests."], "caution": "Some of these results are doubtful; see the notes after them.", "structure": {"cell": {"a": 6.687, "b": 3.558, "c": 5.945, "beta": 96.06}, "sites": [["Y", "2a", 0, 0, 0], ["Sc", "2a", 0.3608, 0, 0.4551], ["O", "2a", 0.038, 0, 0.3874], ["O", "2a", 0.3278, 0, 0.0969], ["O", "2a", 0.5855, 0, 0.7637], ["O", "2a", 0.7762, 0, 0.6639]], "relaxed_in": "r²SCAN", "starting_structure": "a calculated one from the Alexandria database"}, "values": {"spontaneous_polarisation_μC_per_cm2": null, "switching_barrier_upper_bound_meV_per_atom": 173, "polar_well_depth_upper_bound_meV_per_atom": 89.5, "ideal_switching_field_upper_bound_MV_per_cm": null, "polarisation_by_this_route_μC_per_cm2": 105, "its_components_along_the_axes_μC_per_cm2": {"a": -76.9, "c": 63.6}, "quanta_between_branches_μC_per_cm2": {"a": 152, "c": 135}, "shifts_along_the_polarisation_Å": {"Y": -0.27, "Sc": 0.29, "O1": -0.17, "O2": -0.29, "O3": -0.36, "O4": 0.82}, "reference_band_gap_eV": 3.27, "reference_energy_above_the_crystal_meV_per_atom": 89.5, "reference_structure": {"space_group": "C2/m", "cell": {"a": 6.058, "b": 4.008, "c": 6.021, "beta": 102.31}, "sites": [["Y", "2a", 0, 0, 0], ["Sc", "2d", 0, 0.5, 0.5], ["O", "4i", 0.0944, 0, 0.4356], ["O", "4i", 0.3723, 0, 0.16]]}}, "ground_state": {"method": "r²SCAN", "program": "dft", "energy_above_hull_meV_per_atom": 76, "magnetic_order": "none"}, "notes_on_the_results": {"notes": ["The polarisation is given as this route's and not as the crystal's, since the crystal nearly has a centre of symmetry but for the order of its elements. The route takes ions to other sites, and the crystal's own distortion may give far less.", "The path has a hump, 43% of the way from the crystal to the reference. It may be far smaller or absent on a better path, and another route could be easier. Without the hump, the barrier would be the reference's own height.", "No switching field is given, since that needs a clear barrier, and a polarisation that is sizeable and grows steadily all along the path.", "The path has a gap at every point that was calculated.", "The search went on to far references, which take a large shear, or a shift of over 1.2 Å for some atom or 0.56 Å as a root mean square. Their paths' values are printed only for comparison, since a real crystal may well not switch by so long a route.", "A far one, in space group P-1, lies 585 meV per atom above the crystal. Its unrelaxed path's barrier is 585 meV per atom, and it carries 78.0 μC/cm²."]}, "run_times": {"this_property": ["r²SCAN relaxation, 4 runs (6 atoms): from 11 s (120 k-points, 2 steps) to 24 s (128 k-points, 10 steps) on 4 vCPUs (AMD EPYC), summing to 71 s.", "r²SCAN single point, 2 runs (6 atoms): 17 s (500 k-points) and 27 s (528 k-points) on 4 vCPUs (AMD EPYC).", "r²SCAN single point with band energies, 5 runs (6 atoms): from 8 s (120 k-points, bands at 7 k-points) to 25 s (126 k-points, bands at 366 k-points) on 4 vCPUs (AMD EPYC), summing to 73 s.", "r²SCAN single point with Berry-phase polarisation, 22 runs (6 atoms): from 14 s (245 k-points) to 65 s (600 k-points) on 4 vCPUs (AMD EPYC), summing to 13 min.", "The learned potential PET-OMat, screening of polarisation-switching paths (6 atoms, 2 paths): 12 s on 4 vCPUs (Intel Xeon).", "Together these used 65 vCPU-minutes."]}}